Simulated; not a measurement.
{"formula": "CaRhAg", "space_group": "Imma", "property": "plasma frequency and Fermi velocity", "method": {"name": "r²SCAN", "program": "The DFT code and BoltzTraP2 26.3.1", "known_error": "In our tests on 28 metals, its plasma frequencies missed the measured ones by 13% in the median and were mostly too high, most of all in the magnets Fe and FeSn, at 1.7 and 2.6 times the measured."}, "notes": ["BoltzTraP2 interpolated the bands from 677 irreducible k-points. The sums over the Fermi surface are at 300 K, without spin–orbit coupling. The plasma frequency is Drude's, unscreened. All electrons are taken to have one mean free path λ, which isn't calculated. Correlations that make electrons heavier are left out."], "values": {"plasma_frequency_eV": 3.76, "rms_fermi_velocity_1e5_m_per_s": 3.79, "resistivity_times_mean_free_path_1e-16_ohm_m2": 14.5, "lowest_plasma_frequency_eV": 3.08, "highest_plasma_frequency_eV": 4.64, "resistivity_times_mean_free_path_along_best_axis_1e-16_ohm_m2": 10.9, "resistivity_times_mean_free_path_along_worst_axis_1e-16_ohm_m2": 19.1}, "structure": {"cell": {"a": 5.458, "b": 5.471, "c": 7.77}, "sites": [["Ca", "4e", 0, 0.25, 0.617], ["Rh", "4c", 0.25, 0.25, 0.25], ["Ag", "4a", 0, 0, 0]], "relaxed_in": "r²SCAN", "starting_structure": "a calculated one from the Alexandria database"}, "ground_state": {"method": "r²SCAN", "program": "dft", "energy_above_hull_meV_per_atom": 52, "magnetic_order": "none"}, "notes_on_the_results": {"notes": ["The plasma frequency is 4.64 eV along a, 3.38 along c and 3.08 along b, with a root mean square of 3.76. On their own k-mesh, these sums have 0.73 states per eV and atom at the Fermi level.", "The resistivity times λ is 10.9 × 10⁻¹⁶ Ω m² along a, 16.0 along c and 19.1 along b, with a harmonic mean of 14.5."]}, "run_times": {"this_property": ["r²SCAN single point with band energies (6 atoms, 7×7×7 k-mesh, bands at 102 k-points): 15 s on 4 vCPUs (AMD EPYC).", "r²SCAN single point with band energies, 4 runs (6 atoms, 7×7×7 k-mesh): from 5 s (bands at 280 k-points) to 10 s (bands at 320 k-points) on 16 vCPUs (AMD EPYC), summing to 32 s.", "BoltzTraP2, band interpolation and Boltzmann transport, 3 runs (6 atoms, 5 bands): from 7 s (102 irreducible k-points) to 9 s (677 irreducible k-points) on 4 vCPUs (AMD EPYC), summing to 23 s.", "Together these used 11 vCPU-minutes."]}}